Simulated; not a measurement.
{"formula": "Pd2Sb", "space_group": "Cmc2_1", "property": "Bader charges", "method": {"name": "r²SCAN, with Bader's analysis of the density", "program": "our DFT code", "known_error": "In our tests on over 100 crystals, our DFT code's and VASP's mean charges of an element differed by 0.01 e in the median, and by about 0.3 e at most, in perchlorates, where our DFT code's match a calculation with all the electrons."}, "notes": ["Sites are numbered by element in the order of the structure's list, and are given only where an element's atoms differ by 0.05 e or more.", "A Bader charge is not an oxidation state: in a salt it's usually smaller, and in an alloy it also counts how the atoms share the space.", "Our own script averages the atoms' charges, and gives any maximum of the density on a bond between two like atoms of a non-metal or metalloid to those atoms.", "Electrons between the atoms, as in an electride, count as an atom's unless the density has a maximum there.", "The values leave out spin–orbit coupling."], "values": {"mean_charges_e": {"Pd": -0.26, "Sb": 0.53}, "charges_of_unlike_sites_e": {"Pd1": -0.21, "Pd2": -0.26, "Pd3": -0.32, "Pd4": -0.26}, "mean_basin_volumes_Å3": {"Pd": 17.3, "Sb": 18.2}}, "structure": {"cell": {"a": 3.459, "b": 17.542, "c": 6.958}, "sites": [["Pd", "4a", 0, 0.0384, 0], ["Pd", "4a", 0, 0.1752, 0.3969], ["Pd", "4a", 0, 0.3298, 0.5506], ["Pd", "4a", 0, 0.4135, 0.1772], ["Sb", "4a", 0, 0.2048, 0.7768], ["Sb", "4a", 0, 0.4426, 0.806]], "relaxed_in": "r²SCAN", "starting_structure": "a calculated one from the Materials Project"}, "ground_state": {"method": "r²SCAN", "program": "our DFT code", "energy_above_hull_meV_per_atom": 0, "magnetic_order": "none"}, "notes_on_the_results": {"notes": ["The remaining notes are on the crystal's structure and ground state.", "An estimate puts this formula's other structure higher. It rests on a stored DFT result in ABINIT's r²SCAN, shifted by a fit to the scale of our DFT code's r²SCAN. Only the shift depends on a structure that a learned potential relaxed."]}, "run_times": {"this_property": ["Our DFT code, r²SCAN single point with Bader charges (12 atoms, 400 k-points): 64 s on 4 vCPUs (AMD EPYC)."]}}